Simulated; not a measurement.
{"formula": "La8Ir4In", "space_group": "C2/m", "property": "electric field gradients and quadrupole couplings", "method": {"name": "r²SCAN", "program": "dft", "known_error": "These runs use's own PAW data, which differ from the ground state's."}, "notes": ["The gradients are for atoms at rest. Vzz is the tensor's principal value of largest size. A coupling is the size of eQVzz/h, for the isotope's tabulated quadrupole moment Q (Stone, IAEA, INDC(NDS)-0833, 2021). A site's number counts its element's sites in the structure's order.", "Spin–orbit coupling is left out, which can move the gradients at and beside Ir and In. In our tests it moved some heavy elements' by next to nothing, and Bi's in Bi₂Se₃ by over half."], "caution": "Some of these results are doubtful; see the notes after them.", "values": {"sites": {"La1": {"Vzz_1e21_V_per_m2": 9.64, "asymmetry": 0.89, "isotope": "139La", "quadrupole_coupling_size_MHz": 48.0, "highest_NQR_line_MHz": 9.41}, "La2": {"Vzz_1e21_V_per_m2": -10.1, "asymmetry": 0.72, "isotope": "139La", "quadrupole_coupling_size_MHz": 50.2, "highest_NQR_line_MHz": 10.2}, "La3": {"Vzz_1e21_V_per_m2": 5.36, "asymmetry": 0.56, "isotope": "139La", "quadrupole_coupling_size_MHz": 26.7, "highest_NQR_line_MHz": 5.54}, "La4": {"Vzz_1e21_V_per_m2": 15.5, "asymmetry": 0.08, "isotope": "139La", "quadrupole_coupling_size_MHz": 77.1, "highest_NQR_line_MHz": 16.5}, "Ir1": {"Vzz_1e21_V_per_m2": -27.0, "asymmetry": 0.04, "Vzz_axis": "towards a neighbouring La", "isotope": "191Ir", "quadrupole_coupling_size_MHz": 533, "highest_NQR_line_MHz": 266}, "Ir2": {"Vzz_1e21_V_per_m2": -11.5, "asymmetry": 0.93, "Vzz_axis": "along a", "isotope": "191Ir", "quadrupole_coupling_size_MHz": 226, "highest_NQR_line_MHz": 128}, "In": {"Vzz_1e21_V_per_m2": -4.83, "asymmetry": 0.87, "isotope": "115In", "quadrupole_coupling_size_MHz": 90.2, "highest_NQR_line_MHz": 14.1}}}, "structure": {"cell": {"a": 18.594, "b": 4.287, "c": 13.394, "beta": 130.95}, "sites": [["La", "4i", 0.0441, 0, 0.6946], ["La", "4i", 0.3178, 0, 0.3936], ["La", "4i", 0.3171, 0, 0.9559], ["La", "4i", 0.3913, 0, 0.7279], ["Ir", "4i", 0.1692, 0, 0.4539], ["Ir", "4i", 0.3269, 0, 0.1799], ["In", "2a", 0, 0, 0]], "relaxed_in": "r²SCAN", "starting_structure": "a calculated one from the Alexandria database"}, "ground_state": {"method": "r²SCAN", "program": "dft", "energy_above_hull_meV_per_atom": 41, "magnetic_order": "none"}, "notes_on_the_results": {"notes": ["By Löwdin's projections in the DFT code, Ir1's d orbitals hold 8.05 electrons, and dxy + dx²−y² − (dxz + dyz)/2 − dz² is +0.01, with z along the axis of Vzz; Ir2's d orbitals hold 8.13 electrons, and dxy + dx²−y² − (dxz + dyz)/2 − dz² is −0.01, with z along the axis of Vzz. These counts move charge from anions to cations, so they compare only between sites with like neighbours, and to about 0.03 electron. A positive imbalance makes Vzz more positive, but uneven p orbitals, which aren't counted, often outweigh it.", "The gradient at Ir1 and Ir2 is less sure than the known error says.", "At La1, La2, La3, La4 and In, a coarser mesh of k-points may change the gradient by up to a quarter, or by 0.04 × 10²¹ V/m² where it is small.", "Where the asymmetry is near 1, Vzz's sign and axis say little."]}, "run_times": {"this_property": ["r²SCAN single point with electric field gradients (13 atoms, 540 k-points): 50 s on 16 vCPUs (Intel Xeon).", "r²SCAN single point with electric field gradients on a coarser k-mesh as a check (13 atoms, 240 k-points): 2.5 min on 4 vCPUs (Intel Xeon).", "r²SCAN single point (13 atoms, 240 k-points): 44 s on 16 vCPUs (Intel Xeon).", "Together these used 35 vCPU-minutes."]}}